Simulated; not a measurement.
{"subject": "GaN with B on 2.78% of the Ga sites (1.2×10²¹ cm⁻³)", "series": ["Dopants on 2.78% of the Ga sites of GaN (1.2×10²¹ cm⁻³)", "B on Ga in GaN"], "host": {"name": "GaN", "space_group": "P6_3mc", "conventional_vectors_ang": {"a": [1.592, 2.757, 0.0], "b": [1.592, -2.757, 0.0], "c": [0.0, 0.0, -5.184]}, "about": "Its lattice was relaxed beforehand in our DFT code, with r²SCAN.", "conduction_edge_at": "Γ", "valence_edge_at": "Γ"}, "cell": {"about": "One neutral dopant in a periodic cell with the undoped lattice, so the dopants form an ordered array, all of them substitutional, with no pairs, clusters or compensating defects. It doesn't show whether so much can be dissolved, or how much of it would be active in a real sample. In particular, one neutral dopant can't form a negative DX centre by taking another's electron.", "formula": "Ga35N36B", "nearest_dopants_apart_ang": 9.6, "vectors_ang": [[4.776, -8.272, 0.0], [-4.776, -8.272, 0.0], [0.0, 0.0, -10.369]]}, "structure": {"method": "r²SCAN in VASP 6.6.1 (our patched build), on a k-mesh of 3×3×3, through Γ, with our own optimiser. PBEsol first relaxed 6 starts with no symmetry in a cell of 72 atoms: the dopant on its site, with its neighbours moved out or in, with a bond broken in either of two ways, and shaken. r²SCAN then relaxed the lowest few there, each with the symmetry that it nearly had, and the best once more with no symmetry and a bond stretched. A form with less symmetry is taken only if it's lower by about 0.03 eV. In r²SCAN, a dopant whose valence differs from the replaced atom's began with a moment, and unless one is given lost it, or was lower without it. A hybrid's own relaxation, which wasn't run, might trap a carrier that this leaves free.", "site": "Ga site, beside 4 N", "point_group": "3m", "keeps_the_site's_symmetry": true, "dopant's_move_ang": 0.01, "bonds_ang": ["N 1.662", "N 1.679", "N 1.679", "N 1.679"], "the_replaced_atom's_bonds_ang": ["N 1.946", "N 1.946", "N 1.946", "N 1.954"], "atoms_near_the_dopant_ang": ["B 0.000 0.000 0.000", "N 0.000 0.000 1.662", "N 0.000 1.583 -0.560", "N -1.371 -0.792 -0.560", "N 1.371 -0.792 -0.560", "Ga -1.563 -0.903 2.505", "Ga 1.563 -0.903 2.505", "Ga 0.000 1.805 2.505", "Ga 0.000 1.788 -2.548", "Ga -1.548 -0.894 -2.548", "Ga 1.548 -0.894 -2.548", "Ga -1.555 -2.717 -0.011", "Ga 1.576 2.705 -0.011", "Ga 1.555 -2.717 -0.011", "Ga 3.131 0.012 -0.011", "Ga -1.576 2.705 -0.011", "Ga -3.131 0.012 -0.011", "N 0.000 0.000 -3.281", "N -1.590 -2.760 1.938", "N 1.595 2.757 1.938", "N 1.590 -2.760 1.938", "N 3.185 0.003 1.938", "N -1.595 2.757 1.938", "N -3.185 0.003 1.938", "N 0.000 -3.680 -0.657", "N 3.187 1.840 -0.657", "N -3.187 1.840 -0.657"]}, "lattice_strain": {"method": "r²SCAN in VASP 6.6.1 (our patched build): the doped cell's stress, less the undoped cell's and corrected for the plane waves' cutoff and the forces left on its atoms, over the host's stiffness. This is the strain that would free the cell, to first order, averaged over the dopant's orientations. It includes the free carriers' own effect. The bands below are at the undoped lattice, and the gap's further change is the undoped host's under this strain, in r²SCAN.", "known_error": "Against measured lattices, for 17 dopants in Si, Ge, diamond, GaAs, GaSb and two oxides, the median error in the strain over the dopants' density was 0.25 Å³, or 9%, with every sign right, which passed our check. In those oxides, Nb's in SrTiO₃ was 1% too large, and Sn's in In₂O₃ 37% too small. It has no layered host.", "mean_linear_strain_percent": -0.516, "by_axis_percent": {"across c": -0.511, "along c": -0.526}, "linear_strain_over_the_dopants'_density_ang3": -4.23, "gap's_further_change_eV": 0.107}, "bands": {"method": "Each method is a self-consistent run in VASP 6.6.1 (our patched build) on the structure above, with a Gaussian smearing of 0.08 eV and no spin–orbit coupling. Our own script unfolds its orbitals by projecting them on the host's Bloch states. A doped cell's band edge is where most of the weight of the host's edge state has gone, so the dopant's own states may lie in the gap beyond it. Where the dopant splits degenerate states, an edge or valley is the mean of those that fold onto one k-point of the cell. Changes are from the same cell with no dopant, and an edge's own shift is against the mean potential at the cores of the host's atoms beyond the dopant's neighbours. A share on an atom is that of the weight within all the atoms' spheres. Carriers count as free where over half of their orbital (or 35%, if that gives a whole number of them) lies on the host's few states nearest the edge, or nearly all on its nearest dozen, and the edge itself holds some. Two filled orbitals that share one such state evenly count as one. The plane waves reach 430 eV, with the PAW files B_GW, Ga_d_GW and N_GW. The array folds host states near the conduction edge onto each other, and the dopant's self-consistent potential mixes them. The scattering potential is the root-mean-square matrix element between those that first become nearly level, about 1.21 eV from the edge and 0.61 Å⁻¹ apart, times the cell's volume. Where a second band is nearly level at the same wavevector, the mean includes the element with it too, which may be zero by symmetry. In the Born approximation the rate of scattering between them goes as its square. It isn't a mobility, and says nothing of scattering between other states. It's left out where the dopant mixes them strongly with further levels.", "known_error": "For 11 isovalent dopants in tetrahedral hosts and In₂O₃, HSE06's change of gap, with the lattice free, always had the measured sign, and a median error of 0.02 eV, or 18% (15 to 34% in the meta-GGAs). It missed our check on the differences between one host's dopants. In our tests on F in ZnO and Al in Si, a cutoff of 620 eV with finer grids moved the meta-GGAs' change of gap, Fermi level and mass by at most 1%. For Al in 54 atoms of Si, a finer k-mesh moved HSE06's by 3%, 1% and under 1%. The array's shape matters. For 147 dopants in two shapes of cell, scaled to one concentration, r²SCAN's change of gap differed by a median of 0.012 eV (28% of it), and for one in ten by over 0.04 eV, or more than its own size. ", "HSE06, a screened hybrid": {"k_mesh": "2×2×2, shifted off Γ", "spin": "It was run without spin.", "outcome": "It gives no free carriers.", "undoped_gap_eV": 3.199, "gap_change_eV": -0.061, "conduction_edge": {"shift_eV": -0.035, "weight_kept_percent": 98, "on_the_dopant_percent": 0.9}, "valence_edge": {"shift_eV": 0.026, "weight_kept_percent": 96, "on_the_dopant_percent": 0.1}, "gap_between_the_cell's_filled_and_empty_bands_at_the_k_points_run_eV": 3.138, "conduction_band_at_the_level_that_one_electron_for_each_dopant_would_reach": {"slope_over_the_undoped_band's": 0.97, "with_only_the_seven_nearest_put_down_to_the_array": 0.96, "with_the_array's_own_slowing": 0.95, "weight_kept_percent": 94, "on_the_dopant_percent": 1.0, "mostly_in_its_shell": "p", "on_the_replaced_atom_when_undoped_percent": 1.0}, "scattering_potential_for_electrons_eV_ang3": 45.0}, "r²SCAN, a meta-GGA": {"k_mesh": "4×4×4, shifted off Γ", "spin": "It was run without spin.", "outcome": "It gives no free carriers.", "undoped_gap_eV": 2.327, "gap_change_eV": -0.053, "conduction_edge": {"shift_eV": -0.035, "weight_kept_percent": 99, "on_the_dopant_percent": 0.9}, "valence_edge": {"shift_eV": 0.018, "weight_kept_percent": 96, "on_the_dopant_percent": 0.1}, "gap_between_the_cell's_filled_and_empty_bands_at_the_k_points_run_eV": 2.273, "conduction_band_at_the_level_that_one_electron_for_each_dopant_would_reach": {"slope_over_the_undoped_band's": 0.97, "with_only_the_seven_nearest_put_down_to_the_array": 0.96, "with_the_array's_own_slowing": 0.95, "weight_kept_percent": 95, "on_the_dopant_percent": 0.9, "mostly_in_its_shell": "p", "on_the_replaced_atom_when_undoped_percent": 1.0}, "scattering_potential_for_electrons_eV_ang3": 40.0}, "TASK, a meta-GGA made for band gaps": {"k_mesh": "4×4×4, shifted off Γ", "spin": "It was run without spin.", "outcome": "It gives no free carriers.", "undoped_gap_eV": 2.987, "gap_change_eV": -0.065, "conduction_edge": {"shift_eV": -0.044, "weight_kept_percent": 98, "on_the_dopant_percent": 0.9}, "valence_edge": {"shift_eV": 0.021, "weight_kept_percent": 96, "on_the_dopant_percent": 0.1}, "gap_between_the_cell's_filled_and_empty_bands_at_the_k_points_run_eV": 2.921, "conduction_band_at_the_level_that_one_electron_for_each_dopant_would_reach": {"slope_over_the_undoped_band's": 0.97, "with_only_the_seven_nearest_put_down_to_the_array": 0.97, "with_the_array's_own_slowing": 0.96, "weight_kept_percent": 95, "on_the_dopant_percent": 0.9, "mostly_in_its_shell": "s", "on_the_replaced_atom_when_undoped_percent": 1.0}, "scattering_potential_for_electrons_eV_ang3": 41.0}, "LAK, a meta-GGA made for gaps and bonding": {"k_mesh": "4×4×4, shifted off Γ", "spin": "It was run without spin.", "outcome": "It gives no free carriers.", "undoped_gap_eV": 2.704, "gap_change_eV": -0.066, "conduction_edge": {"shift_eV": -0.045, "weight_kept_percent": 98, "on_the_dopant_percent": 1.0}, "valence_edge": {"shift_eV": 0.021, "weight_kept_percent": 96, "on_the_dopant_percent": 0.1}, "gap_between_the_cell's_filled_and_empty_bands_at_the_k_points_run_eV": 2.637, "conduction_band_at_the_level_that_one_electron_for_each_dopant_would_reach": {"slope_over_the_undoped_band's": 0.97, "with_only_the_seven_nearest_put_down_to_the_array": 0.96, "with_the_array's_own_slowing": 0.95, "weight_kept_percent": 95, "on_the_dopant_percent": 1.0, "mostly_in_its_shell": "s", "on_the_replaced_atom_when_undoped_percent": 1.0}, "scattering_potential_for_electrons_eV_ang3": 44.0}, "agreement": "The methods agree on the number of free carriers. At the undoped lattice the gap narrows in HSE06, r²SCAN, TASK and LAK."}, "run_times": ["PBEsol relaxation of a doped cell in VASP, 6 runs (72 atoms): 429 to 579 s each on 8 vCPUs (AMD EPYC, Intel Xeon).", "r²SCAN relaxation of a doped cell in VASP, 2 runs (72 atoms): 1,590 to 3,176 s each on 32 vCPUs (AMD EPYC).", "r²SCAN stress of the doped cell in VASP (72 atoms): 1,215 s on 16 vCPUs (AMD EPYC).", "r²SCAN stress of the undoped cell in VASP (72 atoms): 1,256 s on 16 vCPUs (AMD EPYC).", "r²SCAN bands of the doped cell in VASP (72 atoms): 766 s on 32 vCPUs (AMD EPYC).", "r²SCAN bands of the undoped cell in VASP (72 atoms): 495 s on 32 vCPUs (AMD EPYC).", "TASK bands of the doped cell in VASP (72 atoms): 739 s on 32 vCPUs (AMD EPYC).", "TASK bands of the undoped cell in VASP (72 atoms): 586 s on 32 vCPUs (AMD EPYC).", "LAK bands of the doped cell in VASP (72 atoms): 570 s on 32 vCPUs (AMD EPYC).", "LAK bands of the undoped cell in VASP (72 atoms): 437 s on 32 vCPUs (AMD EPYC).", "HSE06 bands of the doped cell in VASP (72 atoms): 3,411 s on 32 vCPUs (AMD EPYC).", "HSE06 bands of the undoped cell in VASP (72 atoms): 3,300 s on 32 vCPUs (AMD EPYC)."]}